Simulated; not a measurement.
{"formula": "Ag8Se2S", "space_group": "Cm", "property": "relaxed structure and formation energy", "method": {"name": "r²SCAN", "program": "dft", "known_error": "On compounds other than oxides and halides in our tests, it missed measured formation enthalpies by 0.06 eV per atom and volumes by 1.6% on average. Its competing phases and elements may have used any of our builds. Put on one zero, their energies agreed within 0.13 meV per atom in nine of ten, but about one magnetic run in fifty ended in another state."}, "notes": ["A learned potential took the relaxation's first steps, and DFT finished it. No distortion of lower symmetry was looked for, except any that an order of spins or orbitals brings, so the crystal may be unstable against one.", "The hull is built from a list of measured and predicted phases of these elements, in the same method. Most of those were relaxed by a learned potential and then loosely by DFT, which in a few left the potential's cell as it was.", "In our tests the cohesive energies of 22 transition metals missed by 0.4 eV per atom on average, and a compound carries its elements' errors in proportion.", "A label such as Ag1 counts that element's sites, in the structure's order.", "The formation energy is relative to fcc Ag, trigonal Se and orthorhombic S₈.", "Our list of phases has no other structure of this formula, so none was compared.", "r²SCAN puts Cu's and Ag's filled d levels too high, so such a compound's gap is typically 0.6 to 1.1 eV too narrow, and can close."], "caution": "Some of these results are doubtful; see the notes after them.", "structure": {"cell": {"a": 6.673, "b": 13.489, "c": 5.463, "beta": 118.77}, "sites": [["Ag", "2a", 0, 0, 0], ["Ag", "2a", 0.1981, 0, 0.5799], ["Ag", "4b", 0.0094, 0.328, 0.8494], ["Ag", "4b", 0.0265, 0.1879, 0.2703], ["Ag", "4b", 0.4213, 0.1029, 0.3026], ["Se", "4b", 0.3682, 0.3421, 0.6406], ["S", "2a", 0.5981, 0, 0.0327]], "relaxed_in": "r²SCAN", "before_relaxation": {"source": "a calculated one from the Alexandria database", "space_group": "Cm", "cell": {"a": 6.809, "b": 13.666, "c": 5.407, "beta": 118.84}, "sites": [["Ag", "2a", 0, 0, 0], ["Ag", "2a", 0.2148, 0, 0.5961], ["Ag", "4b", 0.0256, 0.327, 0.8523], ["Ag", "4b", 0.0357, 0.1881, 0.2825], ["Ag", "4b", 0.4188, 0.1032, 0.2896], ["Se", "4b", 0.3658, 0.3417, 0.6429], ["S", "2a", 0.6089, 0, 0.0412]]}}, "values": {"formation_energy_eV_per_atom": -0.024, "energy_above_hull_meV_per_atom": 83, "cohesive_energy_eV_per_atom": 2.84, "band_gap_eV": 0.25, "gap_is_direct": false, "least_direct_gap_eV": 0.42, "density_g_per_cm3": 8.11, "volume_Å3_per_atom": 19.59, "magnetic_order": "none", "dimensions_of_bonding": 3, "is_polar": true, "nearest_neighbours_Å": {"Ag–S": 2.48, "Ag–Se": 2.53}, "neighbours": {"Ag1": "2 Se at 2.74 Å, 1 S at 2.77 Å and 6 Ag at 2.78 to 3.15 Å", "Ag2": "1 S at 2.62 Å, 8 Ag at 2.78 to 3.15 Å and 2 Se at 3.19 Å", "Ag3": "1 S at 2.48 Å, 2 Se at 2.53 and 3.11 Å and 6 Ag at 2.91 to 3.26 Å", "Ag4": "3 Se (1 at 2.73, 1 at 3.03 and 1 at 3.10 Å) and 7 Ag at 2.80 to 3.26 Å", "Ag5": "1 S at 2.68 Å, 1 Se at 2.75 Å and 7 Ag at 2.77 to 2.96 Å", "Se": "8 Ag at 2.53 to 3.19 Å", "S": "6 Ag at 2.48 to 2.77 Å"}, "lowest_mixture_of_other_formulas": [{"formula": "Ag2Se", "space_group": "P2_12_12_1", "share_of_atoms": 0.545, "formation_energy_eV_per_atom": -0.132, "structure_is_from": "the Materials Project"}, {"formula": "Ag2S", "space_group": "Cmcm", "share_of_atoms": 0.273, "formation_energy_eV_per_atom": -0.125, "structure_is_from": "the Materials Project"}, {"formula": "Ag", "share_of_atoms": 0.182}], "energy_above_that_mixture_meV_per_atom": 83}, "notes_on_the_results": {"notes": ["With a gap as narrow as this crystal's, r²SCAN can put the wrong valley lowest, as it does in Ge.", "Through its 1 to 3 Se and 0 to 1 S, each Ag shares edges with 0 to 3 Ag, and corners with 12 to 19 Ag (Ag–Se/S–Ag 59 to 155°).", "No moments survive from a start with parallel spins.", "The band gap is indirect, from the zone-boundary point k = (0.5, 0.5, 0) to a point near k = (0.36, 0, −0.23). The least direct gap lies at a point near k = (0.39, 0, −0.25). Here k is in the reciprocal axes of the conventional cell."]}, "run_times": {"relaxation_and_ground_state": ["The learned potential PET-MAD, first guess at the structure, which DFT may not use (11 atoms): 11 s on 4 vCPUs (Intel Xeon).", "r²SCAN single point, 5 runs (11 atoms): from 16 s (63 k-points, light settings) to 37 s (48 k-points, spin-polarised) on 4 vCPUs, summing to 2.1 min.", "r²SCAN relaxation (11 atoms, 90 k-points, 6 steps): 8 s on 16 vCPUs (AMD EPYC).", "r²SCAN single point with band energies, 3 runs (11 atoms, 120 k-points): from 11 s (bands at 182 k-points) to 29 s (bands at 99 k-points) on 16 vCPUs, summing to 59 s.", "Together these used 27 vCPU-minutes."]}}